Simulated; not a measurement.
{"formula": "CsKNa2Li12Si4O16", "space_group": "I4/m", "property": "orbital make-up of the electronic states", "method": {"name": "r²SCAN, with Löwdin's projections of the states", "program": "our DFT code", "known_error": "In our tests on 61 crystals, our DFT code and VASP agreed within 0.05 eV on a centre and 1 point on a share nine times in ten, but another choice of orbitals often changes a share by 10 to 60% of itself, and typically moves a centre by 0.1 eV, or by 0.3 for an early metal's d and 0.7 for a metal's p."}, "notes": ["Our DFT code projects the states on free atoms' orbitals, made orthogonal by Löwdin's method, and our own script averages over energy, so counts and shares are approximate.", "A shell's centre is the mean energy of the middle 80% of its filled states, over all its element's atoms, and its marks are the means around their 10% and 90% points. Its count includes its share of the bonds, so a formally empty shell has one too.", "What a shell has below the lowest energy that is counted, as in the 2s bands of N, O and F, is left out, so its count can be short.", "Energies are from the valence-band top, and states are counted down to −12 eV, or −17 for Cs 5p and K 3p. A shell may have gaps between its marks, so its centre is a mean and needn't be a level. Weight in a distant band can pull a mark far out, and the centre too.", "The shares of the highest filled and the lowest empty state are means over any states that are degenerate with them. Those within 0.3 eV can differ, since a flatter band nearby can outweigh that state.", "The empty d shell of Cs isn't projected on, so the other atoms' shares take in part of that weight.", "These states are calculated without spin–orbit coupling, which would split Cs 5p.", "The remaining notes are on the crystal's structure and ground state.", "The gap in r²SCAN is typically 20 to 30% too narrow, by our tests."], "caution": "Some of these results are doubtful; see the notes after them.", "structure": {"cell": {"a": 10.995, "c": 6.363}, "sites": [["Cs", "2a", 0, 0, 0], ["K", "2b", 0, 0, 0.5], ["Na", "4d", 0, 0.5, 0.25], ["Li", "8h", 0.0747, 0.289, 0], ["Li", "16i", 0.1135, 0.7572, 0.2585], ["Si", "8h", 0.2142, 0.5789, 0], ["O", "8h", 0.0979, 0.6716, 0], ["O", "8h", 0.1626, 0.4383, 0], ["O", "16i", 0.0956, 0.2058, 0.2846]], "relaxed_in": "r²SCAN", "starting_structure": "a calculated one from the Materials Project"}, "values": {"filled_shells": {"Cs 5p": {"electrons_per_atom": 5.9, "centre_eV": -6.96, "lower_mark_eV": -7.1, "upper_mark_eV": -5.3}, "K 3p": {"electrons_per_atom": 5.9, "centre_eV": -11.9, "lower_mark_eV": -12.1, "upper_mark_eV": -11.8}, "Si 3p": {"electrons_per_atom": 0.9, "centre_eV": -3.42, "lower_mark_eV": -3.8, "upper_mark_eV": -2.4}, "O 2p": {"electrons_per_atom": 5.3, "centre_eV": -1.83, "lower_mark_eV": -4.1, "upper_mark_eV": -0.4}}, "shares_within_0.3_eV_of_the_valence_band_top_percent": {"O 2p": 98, "the rest": 2}, "shares_within_0.3_eV_of_the_conduction_band_bottom_percent": {"O 2p": 3, "Si 3p": 1, "the rest": 97}, "shares_of_the_highest_filled_state_percent": {"O 2p": 99, "the rest": 1}, "shares_of_the_lowest_empty_state_percent": {"O 2p": 1, "the rest": 99}}, "ground_state": {"method": "r²SCAN", "program": "our DFT code", "energy_above_hull_meV_per_atom": 0, "magnetic_order": "none"}, "notes_on_the_results": {"notes": ["The highest energy at which Cs 5p holds most of the states is −6.71 eV, and the next band begins 1.30 eV above that. The highest energy at which K 3p holds most of the states is −11.81 eV, and the next band begins 4.65 eV above that.", "The rest of the states lies in shells that aren't named, such as most elements' outer s, or in no orbital, as between the atoms. At the conduction-band bottom it is so large that the named shells are a poor description. Most metals' empty p shells aren't projected on, so their neighbours' counts and shares take in part of that weight."]}, "run_times": {"this_property": ["Our DFT code, r²SCAN single point with density of states (36 atoms, 5×5×5 k-mesh, 10×10×10 k-mesh for the density of states): 55 s on 16 vCPUs (AMD EPYC)."]}}